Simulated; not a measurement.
{"host": "amorphous TiB₂", "what": "The cells of an amorphous conductor, as hosts for diffusing guests.", "lab_check": "Only four hosts' densities were compared with measured ones, and with no pass mark. The main method's was 3% under that of Ta–Si–N (from Pokela et al.'s atomic density, 1991), 7% over that of Ni–P (Ogi et al., 2002), 0.2% under that of CuZr (as quoted in arXiv:2508.11989), and 3% under that of Pd₄Si (as quoted by Rodríguez et al., 2022).", "method": "Plane-wave PAW r²SCAN, with a Gaussian smearing of 0.1 eV. The lattices and values are on a shifted 2×2×2 mesh, and the atoms were last relaxed at the one k-point (¼, ¼, ¼). PBEsol's and RPBE's densities only scale those cells to the same pressure. The states at the Fermi level are a mean over 0.5 eV, of both spins. Neighbours lie within 0.45 Å of the sum of the two covalent radii.", "cells": "3 periodic cells with no surface, chosen from four or five for a low energy and no strong Bragg peak, though so small a cell can be partly ordered or demixed. Learned potentials quenched them from the melt (NEP89, under 1 GPa, at about 100 and 500 K/ps). The learned PET-MAD-S 1.6 annealed each briefly and kept whichever of 450 or more local disturbances, swaps of unlike atoms among them, lowered it, and r²SCAN relaxed it to about zero stress. Such a glass can still settle further, and a deposited film can be more porous, less pure or crystalline.", "atoms_in_a_cell": {"B": 80, "Ti": 40}, "in_r²SCAN_without_spin": {"density_g_cm3": 4.17, "one_cell's_rough_bulk_modulus_GPa": 210, "states_at_the_Fermi_level_per_eV_and_atom": 0.28, "mean_Bader_charges_e": {"B": -0.72, "Ti": 1.43}}, "density_g_cm3": {"r²SCAN": 4.17, "PBEsol": 4.24, "RPBE": 4.07}, "neighbours_in_r²SCAN": {"B around B": {"count": 3.3, "mean_Å": 1.78}, "Ti around B": {"count": 5.21, "mean_Å": 2.41}, "B around Ti": {"count": 10.42, "mean_Å": 2.41}, "Ti around Ti": {"count": 7.38, "mean_Å": 3.1}}, "cells_in_r²SCAN_Å": [{"lattice": [[10.29, 0.066, 0.203], [0.068, 9.945, 0.017], [0.207, 0.013, 10.758]], "atoms": "B 7.95 6.56 8.90; B 1.17 9.43 2.15; B 1.45 5.25 4.42; B 2.16 7.40 10.33; B 3.23 2.62 9.83; B 4.50 2.06 3.13; B 2.14 5.21 7.68; B 0.96 9.29 7.97; B 9.67 7.63 4.17; B 4.70 2.00 9.06; B 9.70 4.98 1.85; B 4.51 5.08 3.92; B 9.62 0.85 1.34; B 6.17 5.58 6.46; B 7.18 2.92 2.83; B 8.93 2.94 9.59; B 0.97 1.83 4.47; B 6.95 5.19 1.11; B 7.69 2.04 4.17; B 6.73 7.94 2.96; B 8.09 7.31 3.91; B 7.96 4.55 2.40; B 0.86 6.79 3.77; B 3.05 2.63 2.20; B 6.18 9.19 8.38; B 4.98 0.27 9.22; B 5.17 4.61 7.55; B 5.98 1.96 2.16; B 7.08 8.94 1.69; B 7.38 8.00 8.11; B 7.61 4.86 5.69; B 0.34 3.10 9.89; B 10.29 8.86 6.72; B 3.91 5.80 2.37; B 7.68 3.90 4.14; B 9.34 5.84 8.00; B 2.36 7.12 4.51; B 2.96 0.82 6.00; B 9.15 5.06 6.48; B 1.54 8.88 9.47; B 4.25 1.53 4.86; B 7.47 9.51 5.41; B 1.91 4.48 6.16; B 3.20 3.45 0.66; B 8.78 2.15 8.02; B 1.67 2.44 9.09; B 5.89 3.32 9.71; B 9.29 9.71 5.54; B 7.18 6.14 10.41; B 7.12 1.31 5.60; B 0.35 6.29 1.08; B 7.17 2.14 7.15; B 0.27 4.43 5.56; B 8.34 9.86 0.91; B 0.11 3.70 0.71; B 9.77 1.03 4.54; B 3.00 5.76 3.75; B 3.68 6.35 10.14; B 6.01 4.78 10.65; B 1.48 2.40 2.92; B 0.67 5.90 8.47; B 9.45 2.37 0.50; B 6.56 0.61 1.16; B 4.07 9.06 1.82; B 3.65 9.22 6.70; B 1.15 2.98 5.79; B 0.72 6.61 10.05; B 3.65 5.20 0.71; B 2.61 9.67 1.23; B 6.78 8.19 4.59; B 0.44 0.89 2.83; B 0.65 3.61 4.05; B 5.51 9.26 0.97; B 1.87 9.13 6.57; B 3.72 5.33 8.37; B 2.89 7.85 5.89; B 0.24 7.81 2.47; B 4.49 8.94 8.18; B 5.69 2.94 7.92; B 4.24 9.76 5.15; Ti 9.45 2.77 2.79; Ti 7.34 8.59 10.22; Ti 2.99 3.40 4.38; Ti 5.55 8.10 6.36; Ti 10.05 0.87 9.62; Ti 5.36 6.94 1.07; Ti 6.95 1.45 9.30; Ti 1.64 4.57 2.21; Ti 4.99 3.95 2.00; Ti 2.85 0.57 3.24; Ti 2.72 7.44 8.13; Ti 9.75 7.90 8.76; Ti 2.76 0.57 8.49; Ti 2.39 7.44 1.99; Ti 7.53 4.29 8.06; Ti 4.32 1.29 0.63; Ti 3.80 5.73 5.98; Ti 3.91 8.62 10.36; Ti 8.14 7.11 6.26; Ti 5.61 6.61 8.72; Ti 9.37 5.39 4.11; Ti 1.43 1.77 0.70; Ti 1.11 9.01 4.45; Ti 7.24 2.99 0.61; Ti 5.90 0.28 3.76; Ti 5.77 3.38 5.44; Ti 8.79 9.47 3.24; Ti 8.33 6.90 1.74; Ti 0.74 6.56 6.22; Ti 4.40 7.74 3.82; Ti 3.24 3.11 7.41; Ti 5.24 0.87 6.92; Ti 8.94 2.87 5.79; Ti 6.48 5.90 3.96; Ti 0.23 3.76 7.75; Ti 0.54 1.06 6.57; Ti 8.21 9.96 7.42; Ti 0.11 8.56 0.43; Ti 2.04 4.68 9.95; Ti 9.38 5.25 10.31"}, {"lattice": [[10.302, 0.08, -0.105], [0.081, 10.362, 0.114], [-0.101, 0.112, 10.472]], "atoms": "B 0.72 1.27 10.20; B 7.65 5.31 8.53; B 3.15 8.17 9.10; B 7.21 8.04 1.66; B 1.78 4.94 7.75; B 2.64 7.41 0.31; B 1.75 2.04 3.83; B 6.77 5.13 0.54; B 7.32 10.13 8.99; B 4.51 2.96 7.48; B 5.98 5.32 6.38; B 8.33 8.72 5.68; B 0.52 3.57 1.45; B 10.19 2.12 0.75; B 1.65 6.83 2.41; B 8.34 5.53 10.08; B 5.65 5.98 2.93; B 5.79 3.55 6.52; B 4.87 1.77 8.73; B 5.03 10.25 6.63; B 5.73 8.27 0.93; B 9.92 10.43 3.74; B 9.62 3.15 8.01; B 9.89 4.56 2.51; B 0.26 1.45 8.12; B 4.27 8.12 10.40; B 6.11 6.58 1.38; B 4.16 1.17 7.20; B 4.03 3.30 9.15; B 4.71 7.56 8.68; B 0.12 10.28 9.56; B 6.27 3.46 0.90; B 9.72 5.33 5.85; B 9.78 9.52 5.17; B 2.13 4.23 0.82; B 2.62 5.82 1.29; B 9.24 4.23 4.66; B 8.90 8.02 8.57; B 9.42 2.54 5.29; B 1.12 0.57 3.31; B 2.13 9.96 2.27; B 3.33 2.52 3.38; B 1.61 8.33 1.53; B 7.05 1.99 0.41; B 2.99 2.34 6.57; B 0.08 7.66 2.23; B 3.14 6.89 4.50; B 6.72 7.42 3.30; B 1.92 6.89 5.64; B 3.06 3.32 10.47; B 5.25 9.33 5.27; B 8.21 4.07 3.11; B 9.21 1.88 6.86; B 1.03 5.58 6.31; B 4.13 5.54 3.80; B 6.86 8.62 4.77; B 6.38 1.26 9.45; B 2.80 3.64 7.90; B 4.78 9.61 0.85; B 8.33 7.57 7.09; B 4.41 1.41 2.71; B 3.38 9.70 3.36; B 2.65 9.60 8.32; B 3.92 3.89 4.14; B 3.68 0.10 1.81; B 1.11 10.10 8.06; B 8.89 9.46 9.77; B 8.91 8.20 0.94; B 8.64 4.06 9.07; B 1.76 6.62 7.49; B 8.01 3.02 4.47; B 5.22 6.59 7.35; B 9.06 7.14 10.02; B 6.72 4.46 2.24; B 7.04 6.32 7.37; B 2.70 2.88 4.97; B 8.56 1.46 1.26; B 8.38 0.45 2.64; B 3.82 8.58 4.40; B 6.64 2.51 5.31; Ti 0.81 3.48 9.57; Ti 10.29 10.15 1.37; Ti 4.34 4.17 1.86; Ti 7.28 10.07 0.77; Ti 0.86 3.37 6.50; Ti 6.58 1.32 7.25; Ti 0.07 7.70 6.42; Ti 9.16 9.99 7.50; Ti 2.46 9.87 10.53; Ti 8.03 3.93 6.73; Ti 8.68 8.60 3.33; Ti 8.67 1.65 9.39; Ti 3.50 8.15 6.80; Ti 5.30 7.04 4.98; Ti 9.78 2.31 3.09; Ti 6.74 7.17 9.66; Ti 3.56 5.02 6.06; Ti 4.88 9.87 9.01; Ti 7.93 6.48 5.22; Ti 4.69 1.67 4.98; Ti 4.79 1.60 0.49; Ti 2.12 1.89 1.51; Ti 0.41 5.76 0.82; Ti 3.94 7.45 2.27; Ti 2.54 1.55 8.71; Ti 6.10 4.40 4.40; Ti 0.81 8.12 9.26; Ti 3.02 5.77 9.33; Ti 6.29 3.63 9.17; Ti 6.77 2.14 2.72; Ti 1.94 4.42 3.11; Ti 9.91 5.80 8.12; Ti 5.71 9.65 3.03; Ti 6.45 8.65 7.15; Ti 8.31 6.19 1.99; Ti 0.21 6.12 4.07; Ti 1.45 8.62 3.97; Ti 8.01 0.70 4.95; Ti 8.55 3.67 0.91; Ti 0.75 0.79 5.69"}, {"lattice": [[10.233, -0.029, -0.056], [-0.029, 10.438, -0.17], [-0.057, -0.166, 10.317]], "atoms": "B 10.05 5.72 7.48; B 0.70 10.27 7.75; B 1.42 7.09 0.20; B 7.56 10.30 5.31; B 6.77 2.10 8.54; B 6.48 5.13 4.86; B 7.62 7.77 8.55; B 4.06 6.13 9.26; B 2.90 0.06 1.53; B 4.36 7.89 9.14; B 0.77 1.57 8.06; B 3.97 5.71 0.74; B 8.49 8.98 5.82; B 5.83 8.02 1.76; B 8.71 4.29 7.12; B 6.66 4.48 0.35; B 0.63 7.13 3.11; B 1.89 2.29 9.20; B 5.08 4.57 1.13; B 9.58 7.99 5.03; B 5.59 5.24 8.42; B 3.03 4.06 3.26; B 9.01 9.36 2.04; B 2.72 5.17 6.29; B 8.72 2.97 2.75; B 6.95 9.77 8.35; B 6.06 8.31 8.90; B 7.48 1.03 0.77; B 10.15 5.55 3.12; B 3.81 1.17 0.71; B 4.26 2.64 6.72; B 6.13 -0.09 4.68; B 6.29 6.89 4.85; B 1.54 1.40 1.81; B -0.04 6.52 9.28; B 1.96 9.75 3.95; B 9.02 7.81 9.54; B 4.80 2.12 8.28; B 5.20 1.28 4.29; B 6.80 0.68 9.54; B 7.05 6.66 2.10; B 3.57 1.87 9.52; B 9.72 2.16 3.99; B 0.93 5.50 -0.06; B 5.63 2.29 2.93; B 5.01 7.87 4.58; B 0.60 8.26 9.74; B 0.72 2.44 0.46; B 8.17 3.23 8.40; B 4.59 3.61 2.46; B 3.04 5.34 4.56; B 4.03 9.52 6.93; B 9.57 8.28 3.21; B 1.49 8.93 8.39; B 7.38 6.16 3.76; B 3.76 1.68 5.38; B 3.25 9.55 2.71; B 9.71 9.40 0.23; B 5.41 8.72 0.21; B 7.96 10.13 7.01; B 3.95 8.07 5.97; B 0.35 4.17 0.73; B 2.58 5.70 10.11; B 6.58 3.76 9.11; B 2.05 0.77 5.10; B 7.68 0.10 2.33; B 4.67 8.49 2.95; B 9.63 10.22 6.64; B 0.81 8.46 4.19; B 0.82 0.83 6.42; B 7.27 2.01 2.08; B -0.04 4.20 6.43; B 2.80 6.82 5.91; B 0.99 1.39 3.56; B 6.41 6.72 7.99; B 1.37 4.73 7.14; B 7.89 5.46 1.06; B 9.21 4.64 2.00; B 9.07 6.66 3.95; B 3.13 9.00 8.34; Ti 9.42 7.02 1.24; Ti 5.81 0.94 6.65; Ti 9.78 10.29 4.27; Ti 9.57 1.01 1.72; Ti 2.08 6.74 8.13; Ti 5.57 2.46 0.49; Ti 1.91 5.84 2.02; Ti 1.78 9.01 6.13; Ti 1.61 0.17 10.03; Ti 4.77 3.60 4.73; Ti 6.49 3.75 6.89; Ti 8.82 4.33 4.57; Ti 3.53 7.94 0.96; Ti 2.80 3.54 0.80; Ti 4.74 10.19 9.17; Ti 0.23 3.69 8.74; Ti 8.96 0.76 9.06; Ti 4.90 6.07 3.04; Ti 1.10 9.03 1.88; Ti 1.74 3.12 5.40; Ti 8.99 2.05 6.53; Ti 6.18 8.62 6.46; Ti 0.81 3.44 2.75; Ti 8.52 3.20 0.44; Ti 3.39 4.05 8.30; Ti 0.79 6.15 5.31; Ti 7.47 9.32 0.30; Ti 9.80 8.08 7.52; Ti 7.46 1.69 4.22; Ti 2.84 7.63 3.85; Ti 6.80 4.22 2.60; Ti 3.32 1.73 3.11; Ti 8.05 6.49 6.12; Ti 7.32 8.52 3.60; Ti 4.86 6.02 6.28; Ti 2.90 0.95 7.44; Ti 6.00 6.60 0.09; Ti 5.40 0.01 2.19; Ti 4.00 9.94 4.79; Ti 8.10 5.47 9.01"}], "run_times": ["r²SCAN relaxations of a host's cell, and its pressures in PBEsol and RPBE, in the DFT code (120 atoms): 29 s on one H100.", "r²SCAN relaxations of a host's cell, and its pressures in PBEsol and RPBE, in the DFT code, 3 runs (120 atoms): 29 to 42 s each on one H200.", "a search for open vacancies on the learned potential PET-MAD-S 1.6, 3 runs (120 atoms): 2,040 to 2,203 s each on 8 vCPUs (AMD EPYC).", "a search for paths on the learned potential PET-MAD-S 1.6, 3 runs (119 atoms): 2,483 to 2,779 s each on 4 vCPUs (AMD EPYC).", "r²SCAN relaxations and elastic bands in the DFT code, for a hop into a vacancy, 12 runs (119 atoms): 24 to 51 s each on one H200.", "searches for lower electronic states, and single points in r²SCAN, PBEsol and RPBE, in the DFT code, 2 runs (120 atoms): 23 to 28 s each on one H200.", "searches for lower electronic states, and single points in r²SCAN, PBEsol and RPBE, in the DFT code (120 atoms): 32 s on one H100.", "r²SCAN relaxations at two volumes in the DFT code (120 atoms): 12 s on one H200."]}